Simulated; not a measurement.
{"formula": "ScInS2", "space_group": "R-3m", "property": "point defect", "of": {"defect": "S vacancy"}, "method": {"name": "HSE06 supercell at one k-point, with the atoms held where r²SCAN left them after a search in PBEsol, and corrected for its size", "program": "VASP 6.6.1, with our DFT code for the band gap and the permittivities, and pydefect 0.10.1 for the correction", "known_error": "Seven anion vacancies' levels were 0.5 eV from measured ones on average."}, "notes": ["Charges from +2 to 0 were calculated, in a supercell of 48 atoms whose images lie 10.8 Å apart. There, at one mean-value k-point, away from Γ, VASP relaxed six defect structures with PBEsol, and then, with r²SCAN, the best at each charge that the defect held. A relaxation stops, often at its first step in the second functional, once it is predicted to gain under 4 meV more in the first or 8 meV in the second, and that gain is counted. One that runs out of steps may have up to 50 meV left. The size correction (after Kumagai and Oba) uses a static permittivity of 44 to 119 by axis."], "caution": "Some of these results are doubtful; see the notes after them.", "structure": {"cell": {"a": 3.753, "c": 22.289}, "sites": [["Sc", "3a", 0, 0, 0], ["In", "3b", 0, 0, 0.5], ["S", "6c", 0, 0, 0.2691]], "relaxed_in": "r²SCAN", "starting_structure": "a calculated one from the Alexandria database"}, "values": {"host_band_gap_eV": 0.83, "stable_charges": null, "transition_levels": [{"charges": "+2/0", "above_valence_band_eV": 0.61, "below_conduction_band_eV": 0.23}]}, "ground_state": {"method": "r²SCAN", "program": "our DFT code", "energy_above_hull_meV_per_atom": 49, "magnetic_order": "none"}, "notes_on_the_results": {"notes": ["VASP then ran HSE06 on two of the defect's structures and on the perfect cell, with the atoms held. Those are the states that were stable in r²SCAN or might become so, and the hybrid hasn't tested any other charge. The valence-band top is the perfect cell's highest level, moved by r²SCAN's step from its k-point to the true top, and the gap of 0.8 eV is HSE06's by our DFT code.", "The study in r²SCAN has these doubts. A separate search, for the crystal's doping limits, found this defect lower, with a formation energy at the valence-band top of 3.63 eV at a charge of −2. So which charges are stable isn't settled, nor is any level or energy that this undercuts. With the Fermi level at the conduction-band bottom, In on S's site and a distant vacancy of In together cost 1.6 eV less, so there this vacancy may turn into such a pair. The hybrid ran only on its structures, so a level beside a charge of −2 isn't settled here either.", "As the Fermi level rises through the gap, the defect's charge seems to go from +2 to 0. (+2/0) lies 0.61 eV above the valence-band top and 0.23 eV below the conduction-band bottom. It takes more than one electron at once (negative U), and there the charge +1 lies 0.21 eV higher by a hydrogen-like estimate. No negative state was found to be stable in the gap.", "Counting from the valence-band top, the study from r²SCAN's energies, in the same gap, has (+2/0) at 0.59 eV.", "At a charge of +2, its 3 nearest Sc (at first 2.60 Å away) move about 0.3 Å outwards, and its 3 nearest In (at first 3.15 Å away) move about 0.25 Å outwards. At a charge of 0, its 3 nearest Sc (at first 2.60 Å away) move about 0.2 Å outwards, and its 3 nearest In (at first 3.15 Å away) move about 0.15 Å inwards.", "No run was made at a negative charge, since the search stops where PBEsol shows no level of the defect's own for more electrons, so such a state isn't ruled out.", "The remaining notes are on the crystal's structure and ground state.", "Another structure of this formula, one built by analogy with a form of TlScS₂, in space group P6_3/mmc, lies 7 meV per atom below the crystal.", "At its size, the gap in r²SCAN is typically 20 to 40% too narrow, by our tests, and can be under half the real one."]}, "run_times": {"this_property": ["Our DFT code, r²SCAN single point, 2 runs (4 atoms): 4 s (100 k-points) and 4 s (400 k-points) on 4 vCPUs (Intel Xeon).", "Our DFT code, HSE06 single point with band energies (4 atoms, 196 k-points, bands at 2 k-points): 23 s on 16 vCPUs (Intel Xeon).", "Our DFT code, r²SCAN single point with band energies (4 atoms, 256 k-points, bands at 4 k-points): 4 s on 4 vCPUs (Intel Xeon).", "Our DFT code, r²SCAN DFPT Γ-point phonons, permittivity and Born charges with their ground state (4 atoms, 196 k-points, further k-points of its own for the field's response): 45 s on 4 vCPUs (Intel Xeon).", "Our DFT code, r²SCAN DFPT Γ-point phonons with their ground state (4 atoms, 722 k-points): 26 s on 16 vCPUs (Intel Xeon).", "pydefect, finite-size charge corrections, 6 runs: 2 to 5 s each on 4 vCPUs, summing to 18 s.", "Its runs, timed or not, include those on the perfect crystal, and the semilocal search for the defect's structures."]}}